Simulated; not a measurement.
{"formula": "Sr3Ce2UAs6", "space_group": "C2/m", "property": "band gap", "method": {"name": "HSE06, without phonons or spin–orbit coupling", "program": "dft", "known_error": "In our tests HSE06 closed several narrow gaps, of up to 0.3 eV, and an optical one of 0.75 eV. A zero can also be false where the real crystal has a lower symmetry."}, "notes": ["The run keeps the crystal's symmetry, so it could miss a gap that needs orbitals or charges to order.", "The remaining notes are on the crystal's structure and ground state.", "r²SCAN leaves the 4f electron of trivalent Ce at the Fermi level, which can make an insulator a metal. A partly filled 4f shell has several states in r²SCAN, and a calculation can end in one that is up to 0.1 eV per atom above the lowest.", "A partly filled 5f shell has several states in r²SCAN, and a calculation can end in one that is up to 0.1 eV per atom above the lowest, with another gap and another ranking of the magnetic orders. In our tests, r²SCAN's volumes for metals with moments on uranium ran from 4% too small to 7% too large.", "r²SCAN+rVV10 can give a metal moments that are too large, or that the real one lacks, and can choose the wrong order."], "caution": "The crystal's structure or ground state is in some doubt; see the notes after the results.", "structure": {"cell": {"a": 7.445, "b": 12.894, "c": 7.503, "beta": 109.33}, "sites": [["Sr", "2a", 0, 0, 0], ["Sr", "4g", 0, 0.3311, 0], ["Ce", "4h", 0, 0.1663, 0.5], ["U", "2d", 0, 0.5, 0.5], ["As", "4i", 0.2528, 0, 0.7199], ["As", "8j", 0.2341, 0.3393, 0.7206]], "relaxed_in": "r²SCAN+rVV10", "starting_structure": "a calculated one from the Alexandria database"}, "values": {"band_gap_eV": 0.0}, "ground_state": {"method": "r²SCAN+rVV10", "program": "dft", "energy_above_hull_meV_per_atom": 0, "band_gap_eV": 0.0, "band_gap_with_spin_orbit_eV": 0.0, "magnetic_order": "antiferromagnetic"}, "notes_on_the_results": {"notes": ["The remaining notes are on the crystal's structure and ground state.", "One compound that might be among its lowest competing phases, Ce₅UAs₆ (from Alexandria, space group C2/m, with 12 atoms in its primitive cell), went uncalculated, so the energy above the hull may be too low.", "The ground state's moments on uranium are the spins alone, without the orbital moments that spin–orbit coupling brings. The real moments on uranium, and their order, may be quite different, and in many such metals they vanish.", "The ground state's Fermi level lies less than 0.1 eV above a gap of about 0.5 eV, with 2 electrons between them for every 24 atoms, and less than 0.1 eV below a gap of about 0.4 eV, with 2 holes between them for every 24 atoms. DFT can miss strong correlation in the 5f bands of uranium, so the real states at the Fermi level may be quite different."]}, "run_times": {"this_property": ["HSE06 single point with band energies (24 atoms, 18 k-points, bands at 5 k-points, spin-polarised): 34 min on 32 vCPUs (Intel Xeon).", "PBEsol+U single point, with its SCF unconverged (24 atoms, 4 k-points, spin-polarised): 2.5 min on 4 vCPUs (Intel Xeon).", "PBEsol+U single point, 3 runs (24 atoms, 4 k-points, spin-polarised): 51 s to 12 min each on 4 vCPUs (Intel Xeon), summing to 14 min.", "PBEsol+U search for the lowest filling of the orbitals (24 atoms, 4 k-points, spin-polarised, light settings): 12 min on 4 vCPUs (Intel Xeon).", "HSE06 single point with band energies, with its SCF unconverged, 2 runs (24 atoms, 18 k-points, bands at 5 k-points, spin-polarised): 8.2 to 18 min each on 32 vCPUs (Intel Xeon).", "Together these used 34 vCPU-hours."]}}